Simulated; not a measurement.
{"formula": "Rb2NaEuF6", "space_group": "I4/m", "property": "Bader charges", "method": {"name": "r²SCAN, with Bader's analysis of the density", "program": "our DFT code", "known_error": "In our tests on over 100 crystals, our DFT code's and VASP's mean charges of an element differed by 0.01 e in the median, and by about 0.3 e at most, in perchlorates, where our DFT code's match a calculation with all the electrons."}, "notes": ["A Bader charge is not an oxidation state: in a salt it's usually smaller, and in an alloy it also counts how the atoms share the space.", "Our own script averages the atoms' charges, and gives any maximum of the density on a bond between two like atoms of a non-metal or metalloid to those atoms.", "The remaining notes are on the crystal's structure and ground state.", "r²SCAN puts Eu's filled 4f levels too high, which narrows the gap of a compound of divalent Eu or closes it, and its volume can be 5% too small. It also binds trivalent Eu too weakly, by about 0.6 eV for each Eu atom beyond its usual error, in our test against measurement.", "Beside the open 4f shell of trivalent Ce, Eu or Yb, the gap in r²SCAN usually opens at the 4f levels, and was 4 to 8 times too narrow in our tests on five oxides.", "r²SCAN can choose the wrong magnetic order, or give one to a crystal that really has none."], "caution": "The crystal's structure or ground state is in some doubt; see the notes after the results.", "structure": {"cell": {"a": 6.253, "c": 9.046}, "sites": [["Rb", "4d", 0, 0.5, 0.25], ["Na", "2a", 0, 0, 0], ["Eu", "2b", 0, 0, 0.5], ["F", "4e", 0, 0, 0.2529], ["F", "8h", 0.2105, 0.2967, 0]], "relaxed_in": "r²SCAN", "starting_structure": "a calculated one, made by putting other elements into a structure from the Materials Project or the Crystallography Open Database and relaxing it with the learned potential PET-OMat"}, "values": {"mean_charges_e": {"Rb": 0.91, "Na": 0.9, "Eu": 2.24, "F": -0.83}, "mean_basin_volumes_Å3": {"Rb": 25.9, "Na": 7.9, "Eu": 14.8, "F": 17.1}}, "ground_state": {"method": "r²SCAN", "program": "our DFT code", "energy_above_hull_meV_per_atom": 25, "magnetic_order": "ferromagnetic", "kind_of_order_is_decided_in_this_method": false}, "notes_on_the_results": {"notes": ["The remaining notes are on the crystal's structure and ground state.", "Its Eu has a moment of about 6 μB, which marks it as trivalent, or nearly so. The real trivalent ion has no moment in its ground state, since its orbital moment, which is left out here, cancels its spin. r²SCAN also puts its one empty majority-spin 4f level at or just above the Fermi level, which closes any real gap or makes it far too narrow.", "The magnetic order is undecided, since the lowest states are too close to rank with confidence.", "A distortion to a lower symmetry strains the crystal by up to 0.5% and shifts atoms by up to 0.02 Å, which is averaged out in the structure that is given."]}, "run_times": {"this_property": ["Our DFT code, r²SCAN single point with Bader charges (10 atoms, 192 k-points, spin-polarised): 22 s on 16 vCPUs (Intel Xeon)."]}}